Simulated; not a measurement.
{"formula": "SrHo2O4", "space_group": "Pnma", "property": "Bader charges", "method": {"name": "r²SCAN, with Bader's analysis of the density", "program": "our DFT code", "known_error": "In our tests on ten compounds of lanthanides with 4f in the core, our DFT code's charge on the lanthanide was 0.03 to 0.08 e higher than VASP's, and no other element's differed by more."}, "notes": ["A Bader charge is not an oxidation state: in a salt it's usually smaller, and in an alloy it also counts how the atoms share the space.", "Our own script averages the atoms' charges, and gives any maximum of the density on a bond between two like atoms of a non-metal or metalloid to those atoms.", "The remaining notes are on the crystal's structure and ground state.", "Ho is calculated as trivalent, with its 4f electrons held in the core, so their moment and levels are left out. Its PAW file is pslibrary's, regenerated with an added f projector that was set by agreement with VASP.", "The gap in r²SCAN is usually too narrow, but the 4f levels that are left out, above all Pr's and Tb's, can really lie inside a wide gap, and make the real one narrower still."], "values": {"mean_charges_e": {"Sr": 1.57, "Ho": 2.14, "O": -1.46}, "mean_basin_volumes_Å3": {"Sr": 16.2, "Ho": 13.0, "O": 14.6}}, "structure": {"cell": {"a": 10.026, "b": 3.387, "c": 11.854}, "sites": [["Sr", "4c", 0.2474, 0.25, 0.1499], ["Ho", "4c", 0.0768, 0.25, 0.3881], ["Ho", "4c", 0.0771, 0.25, 0.8898], ["O", "4c", 0.0743, 0.25, 0.5773], ["O", "4c", 0.2887, 0.25, 0.8264], ["O", "4c", 0.3751, 0.25, 0.5198], ["O", "4c", 0.4847, 0.25, 0.2835]], "relaxed_in": "r²SCAN", "starting_structure": "a calculated one from the Materials Project"}, "ground_state": {"method": "r²SCAN", "program": "our DFT code", "energy_above_hull_meV_per_atom": 0, "magnetic_order_without_4f_moments": "none"}, "run_times": {"this_property": ["Our DFT code, r²SCAN single point with Bader charges (28 atoms, 96 k-points): 18 s on 16 vCPUs (AMD EPYC)."]}}